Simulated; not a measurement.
{"formula": "Cu2ZnSiTe4", "space_group": "I-42m", "property": "point defect", "of": {"defect": "Cu vacancy"}, "method": {"name": "HSE06 supercell at one k-point, with the atoms relaxed from where r²SCAN+rVV10 left them after a search in PBEsol, and corrected for its size, with r²SCAN+rVV10's changes of energy in a larger supercell of 128 atoms", "program": "VASP 6.6.1, with our DFT code for the band gap and the permittivities, and pydefect 0.10.1 for the correction", "known_error": "This sort of defect wasn't checked systematically, but donors' levels deeper than 0.1 eV were 0.3 eV from measured ones on average, and anion vacancies' 0.5 eV; those tests had no larger supercell and no relaxation in the hybrid."}, "notes": ["Charges from +1 to −1 were calculated, in a supercell of 48 atoms whose images lie 11.1 Å apart. There, at one mean-value k-point, away from Γ, VASP relaxed six defect structures with PBEsol, and then, with r²SCAN+rVV10, the best at each charge that the defect held. A relaxation stops, often at its first step in the second functional, once it is predicted to gain under 4 meV more in the first or 8 meV in the second, and that gain is counted. One that runs out of steps may have up to 50 meV left. The size correction (after Kumagai and Oba) uses a static permittivity of 12.6 to 12.7 by axis.", "A shallow level's depth isn't the hybrid's own, since the model takes its mass and permittivity from the study in r²SCAN.", "The remaining notes are on the crystal's structure and ground state.", "r²SCAN+rVV10 puts Cu's and Ag's filled d levels too high, so such a compound's gap is typically 0.6 to 1.1 eV too narrow, and can close.", "With spin–orbit coupling a gap in r²SCAN+rVV10 is usually too narrow, so it needn't be nearer the real one than the gap without."], "caution": "Some of these results are doubtful; see the notes after them.", "structure": {"cell": {"a": 5.947, "c": 11.842}, "sites": [["Cu", "4d", 0, 0.5, 0.25], ["Zn", "2a", 0, 0, 0], ["Si", "2b", 0, 0, 0.5], ["Te", "8i", 0.2422, 0.2422, 0.3703]], "relaxed_in": "r²SCAN+rVV10", "starting_structure": "a calculated one from the Materials Project"}, "values": {"host_band_gap_eV": 1.14, "stable_charges": [0, -1], "transition_levels": [{"charges": "0/-1", "above_valence_band_eV": 0.04, "below_conduction_band_eV": 1.1, "kind": "shallow acceptor"}]}, "ground_state": {"method": "r²SCAN+rVV10", "program": "our DFT code", "energy_above_hull_meV_per_atom": 11, "magnetic_order": "none"}, "notes_on_the_results": {"notes": ["VASP then relaxed the perfect cell and two of the defect's structures in HSE06, on the same lattice but without dispersion forces. The perfect cell's atoms moved by up to 0.03 Å, which gained 0.10 eV, and the defect's structures were given the same moves beforehand. The valence-band top is the perfect cell's highest level, moved by r²SCAN's step from its k-point to the true top. The gap of 1.14 eV is HSE06's by our DFT code on r²SCAN's structure, plus the 0.11 eV by which relaxing widened it at the cell's k-point. These values leave out spin–orbit coupling, which narrows the ground state's gap by 0.17 eV.", "With r²SCAN+rVV10, VASP also relaxed the states that are stable or nearly so in a larger supercell, of 128 atoms whose images lie 16.8 Å apart, and corrected them likewise. That changed their energies by 0.00 eV at −1. HSE06 wasn't run in that cell, and its energies at those charges are given the same changes.", "As the Fermi level rises through the gap, the defect's charge goes from 0 to −1. (0/−1) is shallow: no deeper state of its hole was found, and a hydrogen-like model with a calculated band mass of 0.46 free-electron masses binds it by roughly 0.039 eV. No positive state was found to be stable in the gap.", "Counting from the valence-band top, the study from r²SCAN+rVV10's energies, in HSE06's gap of 1.03 eV on r²SCAN's structure, has (0/−1) shallow, about 0.039 eV from the valence-band top by a hydrogen-like model.", "At a charge of −1, its 4 nearest Te (at first 2.55 Å away) move about 0.15 Å inwards.", "In HSE06 some of the charge is in a band at a charge of 0, so that state is left out.", "The defect's own relaxation in HSE06 gained 0.00 eV at −1.", "These further numbers aren't settled. A state at a charge of 0 isn't counted, since some of the charge is in a band. If it is counted, then by HSE06's own states, at 0 and −1, (0/−1) lies 0.09 eV above the valence-band top. The energy of so spread a hole depends on the cell. At its one k-point, the perfect crystal's highest filled level lies 0.14 eV below the valence-band top, and the hole gains up to 0.10 eV by exchange with itself."]}, "run_times": {"this_property": ["Our DFT code, r²SCAN single point, 2 runs (8 atoms): 11 s (200 k-points) and 14 s (75 k-points) on 4 vCPUs (Intel Xeon).", "Our DFT code, r²SCAN single point with band energies, 3 runs (8 atoms): from 9 s (5×5×5 k-mesh, bands at 4 k-points) to 24 s (147 k-points, bands at 70 k-points) on 4 vCPUs (Intel Xeon 6975P-C), summing to 44 s.", "Our DFT code, HSE06 single point with band energies (8 atoms, 75 k-points, bands at 3 k-points): 61 s on 16 vCPUs (AMD EPYC).", "Our DFT code, r²SCAN DFPT Γ-point phonons, permittivity and Born charges with their ground state (8 atoms, 200 k-points, further k-points of its own for the field's response): 5.5 min on 4 vCPUs (Intel Xeon Platinum 8488C).", "pydefect, finite-size charge corrections, 7 runs: 2 to 3 s each on 4 vCPUs, summing to 15 s.", "Its runs, timed or not, include those on the perfect crystal, and the semilocal search for the defect's structures."]}}